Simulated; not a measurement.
{"formula": "Mg2Al2Se5", "space_group": "P-3m1", "property": "point defect", "of": {"defect": "Sc on Mg's site"}, "method": {"name": "HSE06 supercell at one k-point, with the atoms held where r²SCAN+rVV10 left them after a search in PBEsol, and corrected for its size", "program": "VASP 6.6.1, with our DFT code for the band gap and the permittivities, and pydefect 0.10.1 for the correction"}, "notes": ["Charges from +1 to −1 were calculated, in a supercell of 63 atoms whose images lie 10.2 Å apart. There, at one mean-value k-point, away from Γ, VASP relaxed eleven defect structures with PBEsol, and then, with r²SCAN+rVV10, the best at each charge that the defect held. A relaxation stops, often at its first step in the second functional, once it is predicted to gain under 4 meV more in the first or 8 meV in the second, and that gain is counted. One that runs out of steps may have up to 50 meV left. The size correction (after Kumagai and Oba) uses a static permittivity of 7.3 to 10.5 by axis.", "Only the nearest neighbours are listed, so longer bonds may be left out.", "The remaining notes are on the crystal's structure and ground state.", "The gap in r²SCAN+rVV10 is typically 20 to 30% too narrow, by our tests."], "caution": "Some of these results are doubtful; see the notes after them.", "values": {"host_band_gap_eV": 2.13, "stable_charges": null, "transition_levels": [{"charges": "+1/-1", "above_valence_band_eV": null, "below_conduction_band_eV": null}]}, "structure": {"cell": {"a": 3.873, "c": 16.034}, "sites": [["Mg", "2d", "1/3", "2/3", 0.099], ["Al", "2d", "1/3", "2/3", 0.67], ["Se", "1a", 0, 0, 0], ["Se", "2d", "1/3", "2/3", 0.3956], ["Se", "2d", "1/3", "2/3", 0.8126]], "relaxed_in": "r²SCAN+rVV10", "starting_structure": "a calculated one from the Materials Project"}, "ground_state": {"method": "r²SCAN+rVV10", "program": "our DFT code", "energy_above_hull_meV_per_atom": 17, "magnetic_order": "none"}, "notes_on_the_results": {"notes": ["VASP then ran HSE06 on two of the defect's structures and on the perfect cell, with the atoms held. Those are the states that were stable in r²SCAN or might become so, with any other spin that lay lowest in PBEsol but that neither of the two could hold, and the hybrid hasn't tested any other charge. The valence-band top is the perfect cell's highest level, moved by r²SCAN's step from its k-point to the true top, and the gap of 2.1 eV is HSE06's by our DFT code.", "As the Fermi level rises through the gap, the defect's charge seems to go from +1 to −1. (+1/−1) isn't settled: at a charge of 0, the search for a trapped electron found only one that has at most a quarter of its orbital on any one atom, and whose depth this method can't give. Whatever that state's energy, the charges +1 and −1 cross 2.04 eV above the valence-band top and 0.10 eV below the conduction-band bottom, so the donor level is at least that deep. The charge of −1 may not be stable at all, since the state at a charge of 0 may lie lower.", "Counting from the valence-band top, the study from r²SCAN+rVV10's energies, in the same gap, has (+1/−1) unsettled at 2.02 eV. Not all of that study's levels are settled.", "At a charge of +1, it has 6 Se at 2.68 Å, where Mg had 6 Se at 2.65 to 2.74 Å. At a charge of −1, it has 6 Se at 2.64 to 2.76 Å, where Mg had 6 Se at 2.65 to 2.74 Å.", "Where Sc has a partly filled d or f shell, its levels are less sure, since its structures and spins come from semilocal functionals, and a hybrid too can misplace such a shell. At a charge of −1 the extra electrons spread widely from each of the search's usual starting structures that settled in PBEsol, whose conduction band lies too low. So four distorted starting structures were relaxed again at a k-point where that band lies 0.25 eV higher. The lowest structure that kept those electrons localised was relaxed in r²SCAN+rVV10 at the usual k-point, and kept them there too."], "on_the_method": {"known_error": "Twenty donors' levels were 0.13 eV from measured ones on average, but the eight deeper than 0.1 eV were 0.3 off and the worst 1.2."}}, "run_times": {"this_property": ["Our DFT code, r²SCAN single point, 2 runs (9 atoms): 9 s (72 k-points) and 9 s (225 k-points) on 4 vCPUs (AMD EPYC).", "Our DFT code, r²SCAN single point with band energies, 2 runs (9 atoms, 72 k-points): 9 s (bands at 3 k-points) and 12 s (bands at 55 k-points) on 4 vCPUs (AMD EPYC).", "Our DFT code, HSE06 single point with band energies (9 atoms, 72 k-points, bands at 1 k-point): 37 s on 16 vCPUs (AMD EPYC).", "Our DFT code, r²SCAN single point with band energies (9 atoms, 144 k-points, bands at 4 k-points): 7 s on 4 vCPUs (AMD EPYC).", "Our DFT code, r²SCAN DFPT Γ-point phonons, permittivity and Born charges with their ground state (9 atoms, 98 k-points, 300-point k-mesh for the density and further k-points of its own for the field's response): 44 s on 16 vCPUs (AMD EPYC).", "pydefect, finite-size charge corrections, 19 runs: 2 to 5 s each on 4 vCPUs (AMD EPYC), summing to 67 s.", "Its runs, timed or not, include those on the perfect crystal, and the semilocal search for the defect's structures."]}}